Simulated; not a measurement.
{"formula": "Au4SnP10", "space_group": "R3m", "property": "lattice thermal conductivity", "of": {"temperature_K": 600}, "method": {"name": "the phonons' Boltzmann equation by relaxation times, with three-phonon and isotope scattering but none by electrons, and wave-like tunnelling between branches, on forces from r²SCAN", "program": "The DFT code and phono3py 4.13, with our own scripts for the force constants", "known_error": "In our tests near 300 K, some in PBEsol, crystals that were too anharmonic for this method or had imaginary modes came out at 0.3 to 4 times the measured value."}, "notes": ["The crystal is taken as perfectly ordered, and any mixing of its elements on one kind of site, as in a solid solution, would usually lower the conductivity, and greatly if their masses differ widely.", "In r²SCAN the crystal has no gap, or one of under 0.1 eV. Heat that electrons carry, which is most of a good metal's, is left out, and so is their scattering of phonons. In our test, InAs, InSb and black phosphorus, whose calculated gaps are under 0.1 eV, came within 13% of their measured conductivities. Cu, TiC and θ-TaN came within 15% of the lattice's part in published calculations that have that scattering, but W was 4 times as high. Al was about 2 to 3.5 times as high as published even without it. TiN, HfN, TaC and NbC, which were checked for their high values, were 4 to 9 times as high as published lattice parts.", "An element's sites are numbered in the order in which the structure lists them.", "The supercells' electrons are smeared by 0.2 eV, which weakens any anomaly that comes from the Fermi surface.", "Wavevectors q are in the reciprocal axes of the conventional cell.", "The values leave out spin–orbit coupling."], "caution": "Some of these results are doubtful; see the notes after them.", "structure": {"cell": {"a": 7.433, "c": 18.408}, "sites": [["Au", "3a", 0, 0, 0], ["Au", "9b", 0.143, 0.857, 0.4637], ["Sn", "3a", 0, 0, 0.58], ["P", "3a", 0, 0, 0.1301], ["P", "9b", 0.1575, 0.8425, 0.3315], ["P", "9b", 0.1734, 0.8266, 0.8351], ["P", "9b", 0.1739, 0.8261, 0.9541]], "relaxed_in": "r²SCAN", "starting_structure": "a calculated one, made by putting other elements into a structure from the Materials Project or the Crystallography Open Database and relaxing it with the learned potential PET-OMat"}, "values": {"conductivity_W_per_m_K": null}, "ground_state": {"method": "r²SCAN", "program": "dft", "energy_above_hull_meV_per_atom": 1, "magnetic_order": "none"}, "notes_on_the_results": {"notes": ["The conductivity isn't settled, since the fitted force constants give imaginary phonons, among them one of 6i cm⁻¹ at q = (1/3, 1/3, 0) (in the Brillouin zone of R3m), moving the atoms mostly perpendicular to c, with 88% of its kinetic energy on Au (88% on Au2), which may be the fit's error or a real instability.", "With the imaginary modes simply left out, phono3py gives 0.36 W/(m K) at 600 K, as a mean over directions, with principal values from 0.33 to 0.41. That is by relaxation times and tunnelling, and without four-phonon scattering. It may be far off, and counts as no value. In our test in DFT, five real crystals with modes of up to 110i cm⁻¹ came out at 0.3 to 1.9 times their measured conductivities.", "A separate calculation of its harmonic spectrum, by frozen waves, found no imaginary mode at its own wavevectors."]}, "run_times": {"this_property": ["Drawing of randomly displaced supercells: 2 s on 4 vCPUs (Intel Xeon).", "r²SCAN single point, 96 runs: from 13 s (45 atoms, 24 k-points) to 84 s (75 atoms, 36 k-points) on 16 vCPUs (AMD EPYC), summing to 56 min.", "phono3py, harmonic phonons, after a fit of force constants to given forces (15 atoms, 441 q-points): 50 s on 16 vCPUs (AMD EPYC).", "phono3py, phonon Boltzmann transport by relaxation times with three-phonon scattering, after a fit of force constants to given forces (15 atoms, 441 q-points): 2.7 min on 16 vCPUs (AMD EPYC).", "Together these used 16 vCPU-hours."]}}